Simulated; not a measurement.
{"formula": "MgHf3Co4", "space_group": "R-3m", "property": "magnetocrystalline anisotropy and orbital moments", "method": {"name": "r²SCAN with spin–orbit coupling, in the projected form, by second variation, summed by tetrahedra", "program": "dft", "known_error": "On 20 ferromagnetic metals in our tests, given their measured structures and orders, it had the measured easy direction for 16 and the anisotropy constant within a factor of two for 10, but another order can reverse its sign. r²SCAN has no unique form for spins that can tilt. On 60 random magnets with small cells, in the DFT code but with smearing, older PAW data and coarser k-meshes, the spin–orbit part in its multicollinear form, which we trust less, differed from the projected form's by a median of 21%, and had the other sign for 6. In the projected form, second variation came within 10% of self-consistent runs for 56 of the 58 of those that had both."}, "notes": ["The anisotropy field is 2K/M, the magnetic hardness is √(K/μ₀M²), and the bound on the energy product is for a coercivity as large as that field.", "With so heavy an element, second variation can be a third off a self-consistent result.", "The anisotropy is for 0 K, and includes the dipolar energy. We haven't tested the orbital moments against measurements.", "An element's sites are numbered as they come in the structure.", "The remaining notes are on the crystal's structure and ground state.", "r²SCAN puts the magnetic metals Cr, Fe and Co too low in energy beside many of their compounds, so one that has been made can seem unstable, most of all where that element is among its competing phases.", "r²SCAN can give a metal moments that are too large, or that the real one lacks, and can choose the wrong order."], "values": {"anisotropy_constant_MJ_per_m3": 0.57, "anisotropy_energy_meV_per_magnetic_atom": 0.11, "easy_axis": "c", "direction_is_clear_of_the_k_point_error": true, "anisotropy_field_T": 7.0, "magnetic_hardness_parameter": 4.11, "bound_on_the_energy_product_kJ_per_m3": 8, "spin_magnetisation_T": 0.21, "orbital_moments_μB": {"spins along c": {"Mg": -0.003, "Hf1": -0.029, "Hf2": -0.011, "Co1": 0.055, "Co2": 0.036}, "spins along a": {"Mg": -0.003, "Hf1": -0.027, "Hf2": -0.01, "Co1": 0.045, "Co2": 0.044}}}, "structure": {"cell": {"a": 4.409, "c": 21.627}, "sites": [["Mg", "3a", 0, 0, 0], ["Hf", "3b", 0, 0, 0.5], ["Hf", "6c", 0, 0, 0.2546], ["Co", "6c", 0, 0, 0.1275], ["Co", "6c", 0, 0, 0.3779]], "relaxed_in": "r²SCAN", "starting_structure": "a guess, made by putting other elements into a known structure and scaling its cell"}, "ground_state": {"method": "r²SCAN", "program": "dft", "energy_above_hull_meV_per_atom": 16, "magnetic_order": "ferromagnetic"}, "notes_on_the_results": {"notes": ["Spin–orbit coupling is added to the collinear state by second variation. In r²SCAN the spin moments within atomic spheres are Mg −0.07, Hf1 −0.24, Hf2 −0.24, Co1 1.18, Co2 1.03 μB.", "The easy axis is c. Spins at right angles to it, along a, cost 0.109 meV per magnetic atom more, so K = 0.57 MJ/m³, to within about 0.04 from the k-points and how they are summed.", "In meV per magnetic atom, the energy along a less that along c is made of +0.122 from spin–orbit coupling in second variation with smearing, −0.014 from removing the smearing and +0.000 from the dipolar fields between the atoms (without a sample's shape). Half the change in each element's spin–orbit energy is Mg −0.001, Hf +0.084, Co +0.022. That splits what two elements cause together equally between them, and would add up to the first part if second order were exact.", "Orbital moments are means over a site's atoms, projected on orthogonalised (Löwdin) atomic orbitals, in second variation, and positive where parallel to the atom's spin.", "The dipolar part is summed over the spin density of the run without spin–orbit coupling. It leaves out each atom's field on itself, taking an atom to be all the points that lie nearest to it.", "In its projected form, r²SCAN sees the spin density only along the direction that is being tested, so a tilt of the spins away from that direction has no exchange field.", "The finest k-mesh has 3,136 points. The directions' energies are summed on it by tetrahedra, which have no smearing but converge more slowly with the k-mesh. The density, the spin and orbital moments and the elements' shares have a Gaussian smearing of 0.1 eV. The PAW data and the cutoff, of 561 eV, are the defaults of the DFT code."]}, "run_times": {"this_property": ["r²SCAN single point (8 atoms, 392 k-points, spin-polarised): 44 s on 4 vCPUs (Intel Xeon).", "NumPy and SciPy, dipolar sum over the spin density: 6 s on 4 vCPUs (Intel Xeon).", "r²SCAN single point with force-theorem magnetic anisotropy, continued from the converged state, 2 runs (8 atoms, 392 k-points, spin-polarised): 2.8 min and 9.8 min (3,136-point k-mesh for the non-self-consistent bands) on 4 vCPUs (Intel Xeon).", "Together these used 54 vCPU-minutes."]}}